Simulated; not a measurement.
{"material": "amorphous SiO₂/largely crystalline HfO₂ with an oxide layer of 50% Al and 50% Zr", "family": "dipole layers between amorphous silica and largely crystalline hafnia", "design": {"dopant": "Al", "codopant": "Zr", "share": 50}, "added_cations_1e14_per_cm2": {"Al": 3.63, "Zr": 3.63}, "method": "Learned potentials made this structure. NEP89 quenched the two films, and PET-MAD relaxed them, and then, with every mass set to 25 u, melted the middle of the stack at 5000 K, held it at 3200 K for 4.5 ps, cooled it to 1400 K in 9 ps and then to 100 K, and relaxed it. r²SCAN at 500 eV (PAW, Γ point, dipole correction) then relaxed it for up to 12 steps, towards 0.12 eV/Å. Atoms tagged 0 stayed where the potentials put them, and those tagged 2 moved as one body. The undoped stacks' and crystalline oxides' values were calculated beforehand in the DFT code, with the same PAW files. A threshold shift is the vacuum step of a blank, which is the same stack with a layer of HfO₂, less this stack's.", "check_against_measurements": "This method missed its check: for six elements, differences between mean shifts were 0.32 V off, where 0.25 was allowed and predicting no change gives 0.44. That supports a large change's direction, and not its size. The other quantities are unchecked. Measured with Al alone, in other stacks: +40 mV for each 10¹⁴/cm² (Suarez-Segovia et al., IEEE Electron Device Letters), and +0.12 V for 0.56 nm of its oxide (Zheng et al., IEEE Transactions on Electron Devices, 2022). No measured shift was compared for Zr.", "limits": "There is no silicon channel, gate metal or fixed charge, and the layer was put at the interface by hand. The potentials have no explicit long-range electrostatics. PET-MAD's energies favour large dipoles more than r²SCAN's do, so it probably exaggerates differences between layers. The slab's free faces can set its gap. The melt's height is fixed by an assumed volume for each oxide, which the added thickness mostly repeats.", "note": "This is one small glass. Its step scatters from glass to glass by 0.6 to 1.2 V, depending on the layer, so only the mean of many is a prediction. A state's shares are as the DFT code divides it among the atoms, and another division would give other shares.", "zero_of_the_shifts": "The blank only adds HfO₂ to HfO₂, which should shift nothing, yet its vacuum step lies 0.26 ± 0.05 V from that of the stack with no layer, for an unknown cause. So the zero of these shifts is unsure by about that much, and those from the blank were mostly more negative than the measured ones.", "threshold_shift_of_all_cells_V": {"mean": 0.092, "standard_error": 0.076, "cells": 128, "mean_from_the_stack_with_no_layer": 0.357}, "r2SCAN": {"vacuum_step_hafnia_less_silica_eV": -1.668, "slab_gap_eV": 4.029, "highest_filled_state_shares": {"O": 0.95, "Si": 0.0, "Hf": 0.05, "Zr": 0.0, "Al": 0.0}, "lowest_empty_state_shares": {"O": 0.41, "Si": 0.0, "Hf": 0.57, "Zr": 0.01, "Al": 0.0}, "threshold_shift_V": 0.023, "largest_force_left_eV_per_angstrom": 0.607, "dopants": {"Al": {"effective_coordination_number": 4.22, "oxygen_bond_angstrom": 1.807, "share_of_its_oxygens_on_Si": 0.33, "share_of_its_oxygens_on_Hf": 0.53}, "Zr": {"effective_coordination_number": 4.88, "oxygen_bond_angstrom": 2.059, "share_of_its_oxygens_on_Si": 0.69, "share_of_its_oxygens_on_Hf": 0.25}}, "Si_O_Si_bridges": 39, "oxygens_on_one_Si": 18, "O_O_bonds": 0}, "structure_from_the_learned_potentials": {"cell_angstrom": [10.5, 10.5, 29.0], "elements": "O O O O O O Si Si Si O O O Si O Si Si Si Si O O O O O Si O O O Si O O Si O O O Si O O O Si O O Si O O O O O Si Si O Si O O O O O Si O O Si O Si O Si Si Si O O Si O O O O Hf Hf O Hf Hf O O Hf O O O Hf O O O O O O O Hf O Hf O O O O O Hf Hf O O O Hf Hf Hf O Hf O Hf O O O Hf O Hf O O O O O Hf O O O O O Hf O O Hf O Hf O O O Hf O O Hf Hf O O O O O Zr O Al Zr Al O O O O Zr O O O O O Zr Al Al", "tags": "1100110000001101000110000111010110110110110000010000101110000101010101111222211212222121212221212122212221121111211212122121111222121111111122121111111111111111111111", "positions_angstrom": [[0.518, 6.144, 14.85], [10.38, 5.443, 12.43], [2.245, 6.961, 6.04], [9.739, 0.756, 5.253], [3.55, 8.734, 14.679], [1.265, 1.888, 11.654], [4.377, 3.445, 6.821], [8.325, 4.834, 6.602], [2.793, 5.748, 6.968], [3.972, 4.904, 6.189], [1.731, 2.239, 8.892], [9.006, 8.667, 5.581], [8.038, 8.776, 14.35], [8.784, 9.982, 13.512], [6.05, 4.673, 8.83], [1.548, 1.945, 13.257], [5.438, 9.182, 6.658], [8.047, 7.608, 6.378], [8.058, 1.578, 7.024], [2.736, 3.763, 10.809], [3.773, 8.33, 10.015], [2.16, 9.079, 7.791], [0.265, 2.458, 6.83], [9.608, 6.411, 8.613], [4.755, 3.789, 8.382], [6.865, 3.711, 9.846], [2.872, 9.924, 11.821], [2.821, 9.63, 10.226], [3.973, 8.956, 5.982], [8.369, 4.136, 11.803], [6.451, 1.424, 6.902], [6.025, 10.377, 10.804], [3.434, 6.172, 11.008], [10.213, 9.863, 7.46], [9.672, 4.832, 11.16], [0.112, 3.808, 10.314], [1.187, 9.284, 5.383], [5.572, 6.1, 9.478], [3.316, 4.84, 11.868], [9.506, 5.06, 7.714], [9.32, 6.054, 10.145], [1.026, 6.06, 13.346], [5.422, 9.258, 8.301], [1.712, 4.614, 7.44], [3.032, 2.526, 6.708], [6.487, 8.022, 6.251], [5.645, 2.652, 6.19], [4.08, 6.789, 9.676], [9.346, 2.083, 6.164], [3.34, 6.514, 8.281], [2.411, 8.58, 6.255], [6.914, 4.845, 7.448], [6.496, 9.044, 13.842], [8.411, 7.38, 7.987], [1.179, 9.494, 9.89], [1.917, 3.909, 16.291], [1.457, 2.887, 10.386], [0.404, 7.352, 8.384], [8.251, 6.157, 5.665], [1.647, 2.975, 7.462], [6.047, 0.08, 6.098], [4.531, 5.915, 16.079], [5.942, 1.275, 8.435], [7.39, 3.003, 11.199], [10.173, 9.781, 5.839], [5.315, 0.049, 9.33], [8.738, 3.546, 5.68], [3.71, 0.315, 9.543], [0.667, 8.96, 8.404], [4.705, 4.382, 12.488], [8.485, 7.257, 14.269], [2.337, 5.131, 13.134], [8.401, 9.338, 15.907], [2.021, 4.431, 22.214], [9.018, 4.425, 22.22], [0.269, 0.289, 21.923], [0.275, 7.014, 23.316], [6.92, 6.477, 19.863], [5.669, 10.013, 20.101], [7.272, 5.54, 21.936], [0.42, 7.934, 19.666], [7.272, 0.291, 21.93], [5.524, 5.871, 23.747], [0.254, 3.011, 21.732], [3.771, 1.761, 23.315], [8.675, 9.706, 20.013], [2.019, 0.621, 23.733], [2.095, 3.98, 20.003], [5.518, 3.059, 23.7], [1.836, 9.308, 20.0], [2.03, 8.314, 23.679], [3.788, 8.263, 21.727], [0.266, 1.763, 23.315], [0.521, 2.858, 14.108], [3.779, 7.016, 23.315], [1.008, 6.326, 18.646], [9.025, 8.312, 23.693], [5.612, 4.999, 20.146], [2.025, 5.874, 23.739], [2.013, 3.061, 23.682], [5.525, 9.676, 22.211], [9.41, 5.415, 18.215], [9.021, 0.616, 23.74], [3.774, 0.291, 21.921], [5.529, 8.313, 23.69], [5.787, 3.814, 18.265], [5.08, 9.616, 18.191], [5.524, 4.425, 22.223], [4.577, 5.464, 17.66], [3.497, 2.232, 19.8], [1.571, 1.443, 19.543], [2.416, 4.826, 17.903], [5.516, 0.616, 23.738], [6.4, 2.568, 16.92], [1.071, 8.937, 15.466], [7.268, 1.762, 23.322], [3.756, 3.279, 18.197], [9.02, 9.675, 22.213], [6.321, 1.363, 14.387], [9.028, 5.869, 23.744], [3.779, 3.012, 21.734], [8.844, 1.5, 15.842], [3.776, 5.538, 21.93], [7.277, 0.916, 19.834], [7.17, 0.076, 17.959], [5.668, 2.257, 19.642], [4.854, 4.574, 15.22], [9.012, 3.059, 23.698], [7.267, 3.009, 21.737], [2.023, 9.68, 22.207], [3.128, 2.165, 13.644], [0.271, 5.537, 21.93], [1.783, 10.414, 18.224], [0.001, 9.198, 18.133], [0.048, 2.828, 19.738], [8.93, 1.851, 19.356], [1.015, 0.448, 13.773], [6.208, 2.479, 12.22], [0.12, 3.127, 16.029], [3.133, 8.915, 17.504], [0.269, 8.262, 21.73], [7.277, 7.016, 23.322], [8.396, 8.814, 18.087], [7.278, 8.26, 21.732], [1.327, 7.554, 12.792], [6.475, 7.975, 18.583], [3.722, 0.58, 18.564], [9.127, 7.096, 17.023], [4.936, 3.027, 13.908], [5.559, 10.064, 16.261], [5.268, 8.787, 15.077], [10.14, 0.038, 15.363], [6.983, 1.105, 16.133], [0.258, 3.834, 18.048], [2.932, 6.408, 16.198], [9.293, 4.486, 20.109], [9.28, 4.684, 16.183], [2.056, 9.212, 13.407], [8.937, 7.129, 19.52], [5.449, 7.19, 15.752], [0.831, 1.092, 16.712], [7.381, 5.225, 18.341], [8.195, 1.579, 11.231], [7.014, 0.525, 12.464], [9.397, 6.332, 15.436], [2.515, 8.107, 16.068]]}, "structure_after_r2SCAN": {"cell_angstrom": [10.5, 10.5, 29.0], "elements": "O O O O O O Si Si Si O O O Si O Si Si Si Si O O O O O Si O O O Si O O Si O O O Si O O O Si O O Si O O O O O Si Si O Si O O O O O Si O O Si O Si O Si Si Si O O Si O O O O Hf Hf O Hf Hf O O Hf O O O Hf O O O O O O O Hf O Hf O O O O O Hf Hf O O O Hf Hf Hf O Hf O Hf O O O Hf O Hf O O O O O Hf O O O O O Hf O O Hf O Hf O O O Hf O O Hf Hf O O O O O Zr O Al Zr Al O O O O Zr O O O O O Zr Al Al", "tags": "1100110000001101000110000111010110110110110000010000101110000101010101111222211212222121212221212122212221121111211212122121111222121111111122121111111111111111111111", "positions_angstrom": [[0.353, 6.375, 14.658], [10.383, 5.161, 12.4], [2.245, 6.961, 6.04], [9.739, 0.756, 5.253], [3.078, 8.201, 14.334], [1.364, 1.741, 11.484], [4.377, 3.445, 6.821], [8.325, 4.834, 6.602], [2.793, 5.748, 6.968], [3.972, 4.904, 6.189], [1.731, 2.239, 8.892], [9.006, 8.667, 5.581], [7.6, 8.417, 13.943], [8.404, 9.64, 13.162], [6.05, 4.673, 8.83], [1.349, 1.712, 13.105], [5.438, 9.182, 6.658], [8.047, 7.608, 6.378], [8.058, 1.578, 7.024], [2.252, 4.077, 10.79], [3.71, 8.264, 10.03], [2.16, 9.079, 7.791], [0.265, 2.458, 6.83], [9.608, 6.411, 8.613], [4.755, 3.789, 8.382], [6.758, 3.713, 9.904], [2.866, 9.886, 11.8], [2.802, 9.601, 10.202], [3.973, 8.956, 5.982], [8.222, 4.19, 11.842], [6.451, 1.424, 6.902], [5.892, 10.313, 10.718], [3.858, 6.0, 11.031], [10.213, 9.863, 7.46], [9.563, 4.714, 11.122], [-0.206, 3.532, 10.277], [1.187, 9.284, 5.383], [5.667, 6.181, 9.321], [3.178, 4.826, 11.889], [9.506, 5.06, 7.714], [9.359, 6.002, 10.145], [0.862, 6.161, 13.12], [5.422, 9.258, 8.301], [1.712, 4.614, 7.44], [3.032, 2.526, 6.708], [6.487, 8.022, 6.251], [5.645, 2.652, 6.19], [4.159, 6.763, 9.647], [9.346, 2.083, 6.164], [3.34, 6.514, 8.281], [2.411, 8.58, 6.255], [6.914, 4.845, 7.448], [6.064, 8.534, 13.485], [8.411, 7.38, 7.987], [1.155, 9.485, 9.889], [1.398, 3.629, 16.013], [1.285, 2.86, 10.338], [0.404, 7.352, 8.384], [8.251, 6.157, 5.665], [1.647, 2.975, 7.462], [6.047, 0.08, 6.098], [4.128, 5.584, 15.966], [5.942, 1.275, 8.435], [7.276, 3.024, 11.266], [10.173, 9.781, 5.839], [5.238, 0.06, 9.26], [8.738, 3.546, 5.68], [3.639, 0.291, 9.471], [0.667, 8.96, 8.404], [4.215, 3.861, 12.629], [8.229, 6.976, 13.84], [2.332, 5.53, 13.079], [7.848, 9.053, 15.498], [1.464, 3.87, 21.732], [8.461, 3.864, 21.738], [-0.288, -0.271, 21.441], [-0.283, 6.454, 22.834], [6.358, 5.918, 19.378], [5.104, 9.539, 19.631], [6.715, 4.979, 21.454], [-0.211, 7.56, 19.194], [6.715, -0.27, 21.448], [4.966, 5.31, 23.265], [-0.304, 2.45, 21.25], [3.213, 1.201, 22.833], [8.236, 9.1, 19.585], [1.462, 0.061, 23.251], [1.535, 3.516, 19.538], [4.96, 2.498, 23.218], [1.275, 8.831, 19.522], [1.472, 7.754, 23.197], [3.231, 7.703, 21.245], [-0.292, 1.202, 22.833], [0.286, 2.733, 13.725], [3.222, 6.456, 22.833], [0.399, 5.912, 18.205], [8.467, 7.751, 23.211], [5.142, 4.351, 19.685], [1.468, 5.314, 23.257], [1.455, 2.5, 23.2], [4.967, 9.115, 21.729], [8.865, 4.98, 17.757], [8.463, 0.056, 23.258], [3.216, -0.27, 21.439], [4.972, 7.752, 23.208], [5.225, 3.362, 17.661], [4.466, 9.062, 17.746], [4.966, 3.865, 21.741], [4.079, 5.236, 17.581], [2.958, 1.76, 19.266], [1.05, 0.967, 19.051], [1.94, 4.508, 17.611], [4.958, 0.055, 23.256], [5.785, 2.026, 16.308], [0.744, 8.859, 15.234], [6.711, 1.202, 22.84], [3.232, 2.89, 17.721], [8.462, 9.115, 21.731], [5.953, 0.778, 14.074], [8.47, 5.308, 23.262], [3.221, 2.451, 21.252], [8.399, 1.193, 15.433], [3.219, 4.978, 21.448], [6.644, 0.479, 19.432], [6.689, -0.335, 17.542], [5.143, 1.782, 19.044], [4.611, 4.13, 15.396], [8.454, 2.499, 23.216], [6.709, 2.448, 21.255], [1.465, 9.119, 21.725], [2.861, 1.724, 13.742], [-0.287, 4.976, 21.448], [1.252, 9.938, 17.686], [-0.562, 8.814, 17.636], [-0.525, 2.298, 19.255], [8.396, 1.251, 19.018], [0.574, 0.272, 13.462], [6.204, 2.474, 12.375], [-0.335, 2.797, 15.604], [2.591, 8.352, 17.12], [-0.289, 7.701, 21.248], [6.719, 6.455, 22.84], [7.804, 8.371, 17.683], [6.721, 7.7, 21.25], [0.842, 7.6, 12.39], [5.944, 7.505, 18.179], [3.182, 0.121, 18.035], [8.602, 6.742, 16.607], [4.72, 2.556, 14.026], [5.031, 9.578, 15.884], [4.807, 8.312, 14.679], [9.678, -0.291, 15.026], [6.544, 0.486, 15.809], [-0.449, 3.333, 17.598], [2.537, 5.953, 15.939], [8.696, 3.956, 19.641], [8.987, 4.459, 15.622], [1.743, 9.126, 13.157], [8.343, 6.581, 19.078], [5.043, 6.803, 15.511], [0.336, 0.817, 16.332], [6.836, 4.733, 17.786], [8.059, 1.604, 11.126], [6.915, 0.426, 12.273], [9.105, 6.119, 15.053], [1.907, 7.555, 15.636]]}, "run_times": ["melt and quench of 2 cells with the learned potential PET-MAD, 64 runs (166 atoms): 2,160 to 4,729 s each on 4 vCPUs (Intel Xeon).", "r²SCAN relaxation, 128 runs (166 atoms): 83 to 837 s each on 16 vCPUs (AMD EPYC, Intel Xeon).", "HSE06 single point, 4 runs (166 atoms): 379 to 714 s each on 16 vCPUs (AMD EPYC, Intel Xeon)."]}